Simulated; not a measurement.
{"step": "Ru(C2H5)Cp(CO)2* → RuCp(CO)2* + C2H5*", "covered_by": "C2H5*, 8 in the cell, or 5.0 a nm²", "abbreviations": {"Cp": "cyclopentadienyl, C5H5"}, "face": "Ru(0001)", "about": "Part of a network of reactions for the thermal atomic layer deposition of Ru on itself. The slab was cut from the crystal at rev-vdW-DF2's lattice (a = 2.711, c = 4.276 Å), and is 6.4 Å thick, with its lowest 50% of atoms held. In rev-vdW-DF2's tests of this slab with Cl, CO and an adatom, a finer k-mesh than the energies' moved an energy of adsorption by up to 0.01 eV (0.5%), a wider cell (where the site was the same) by 0.01 eV (0.6%), and more held layers by 0.07 eV (3.3%), where the percentages are of those energies' mean size.", "method": "Plane-wave PAW DFT in our DFT code. rev-vdW-DF2 made the structures and vibrations, from starts that learned potentials proposed, and r²SCAN+rVV10, optB88-vdW and RPBE are single points on those structures. optB88-vdW is close kin to rev-vdW-DF2, so their agreement shows little. RPBE has no dispersion, so it binds large fragments too weakly, to the slab and to each other. A star marks what is adsorbed. Energies are electronic, with no zero-point energy unless they say so. PET-MAD ran with D3 dispersion. The slab is Ru100, with its lowest 50 atoms held, in a cell of 1.59 nm² by 25 Å, with a dipole correction. Its k-mesh is 2×2 shifted for structures and 3×3 shifted for energies, which are extrapolated from a Gaussian smearing of 0.2 eV. Each energy had a search for lower electronic states. rev-vdW-DF2's also tested for a magnet, and the other methods have spin only where it found one. In a bond or a structure the slab's atoms are marked (s) and the layer's (l), and z is from the slab's highest atom under the layer alone. Atoms count as bonded within 1.22 times the sum of their covalent radii plus 0.1 Å, and hollows of different stacking aren't told apart. Wavenumbers are with the slab held still, so by the reduced mass the stretch of a bond to one of its atoms is too low, by up to about half where that atom is much the lighter. The layer is held still too, so the stretch of a heavy atom's bond to one of its light atoms can be several times too low. The layer's copies are spectators, and whatever the equation names is added to them. Every structure has that same count, which stay whole on the slab but are arranged anew, and its energy is taken against the layer alone, as its own search arranged it, which needn't be the lowest way. What is added can squeeze the spectators into the rest of a small cell, which can cost more than on a wide face at this coverage. Only a metal atom that is added, bare or in a complex, may bond to spectators, and not if one of its ligands is their like. Any other bond to one counts as another species, and so as another step. Whether such a layer would form, or last at a process's temperature, isn't tested here. Each reactant and product is at its lowest found, in a cell of its own with the whole layer. But Ru(C2H5)Cp(CO)2* was sought by landing the free molecule, so a lower form may lie behind a barrier. A path may pass through such a form, and the values still count from the given one.", "the_layer_alone_in_rev-vdW-DF2": {"copies_by_their_bonds": {"C to 3 Ru; H to 1 Ru (×2)": 6, "C to 1 Ru": 1, "C to 3 Ru; H to 1 Ru": 1}}, "search": "The learned potential PET-MAD began 18 scans and 40 guesses with the bonds half made, tried tops in 112 further arrangements of the spectators, and refined the lowest. DFT tried 3 of its lowest paths, and a lower one may exist. Moves between sites, of the spectators too, are taken to be faster than the step.", "known_errors": ["Against 15 barriers of small molecules on Ru, Rh, Ir and NiAl, derived from measurements (three are those of functionals that match molecular beams, one of them RPBE), the mean absolute error was 0.41 eV (46% of the mean size) in rev-vdW-DF2, 0.50 (55%) in r²SCAN+rVV10, 0.35 (39%) in optB88-vdW and 0.16 (18%) in RPBE. On average rev-vdW-DF2 put the 7 from the gas 0.56 eV (77%) too low, the 5 splittings on the surface 0.29 eV (31%) too low and the 3 recombinations 0.28 eV (22%) too high. In rev-vdW-DF2, 29 differences between them of over 0.2 eV (0.87 on average) were 58% off, and 86% had the right sign. So rev-vdW-DF2 missed our pass mark (0.2 eV and 25%, with differences under 50% off and 85% right in sign). RPBE met it. Trends between faces are barely tested. No measured case had a halogen, a precursor or a large ligand, or was on Mo or a silicide.", "In all 26 whole reactions that were checked against tabulated enthalpies (of metal halides, carbonyls and RuO₄), all four methods put the way from the gaseous precursor to the film too far uphill, by a mean 1.6 to 1.9 eV a molecule (47% to 57% of the mean size). Their spread doesn't show this error, and how it's shared among the steps is unknown.", "That check is of clean faces. Among spectators only two values were checked, water's binding among O on Ru and CO's barrier to burning among O on Rh (with 0.44 of a layer, against the measured 0.5), and the mean absolute error was 0.18 eV (20% of the mean size) in rev-vdW-DF2, 0.33 (37%) in r²SCAN+rVV10, 0.18 (21%) in optB88-vdW and 0.27 (30%) in RPBE. These are too few for a pass.", "A lower arrangement may exist. A fragment that is no step's reactant has seldom had such a start.", "Of 161 random states and tops on covered faces, a search twice as long from another seed found one lower by over 0.1 eV for 29 (18%), by 1.12 eV at most, and only a higher one for 25. It found one for 1 of the 2 that had none.", "In 14 random cases with no spin in the narrower cells, VASP's r²SCAN+rVV10 gave the saddles' heights over their two ends within 0.008 eV of this program's on average (1.0% of their mean size), and 0.04 eV at worst."], "outcome": "The top is a saddle that was converged on DFT's forces, with a negative curvature along its mode. DFT relaxations from its two sides gave the structures before and after it. Those could stop at 0.05 eV/Å, so either may be a shelf and no true minimum.", "top_above_the_reactants_eV": {"covered": {"rev-vdW-DF2": 0.8, "r²SCAN+rVV10": 0.74, "optB88-vdW": 0.78, "RPBE": 0.59, "range": "0.21 eV, 29% of their mean size (0.06 eV without RPBE)"}, "clean": {"rev-vdW-DF2": 0.44, "r²SCAN+rVV10": 0.4, "optB88-vdW": 0.49, "RPBE": 0.65}}, "top_above_the_free_molecule_eV": {"covered": {"rev-vdW-DF2": -0.33, "r²SCAN+rVV10": -0.87, "optB88-vdW": -0.59, "RPBE": 3.28, "range": "4.15 eV, 327% of their mean size (0.54 eV without RPBE)", "signs": "differ, but only by RPBE's"}, "clean": {"rev-vdW-DF2": -2.37, "r²SCAN+rVV10": -2.91, "optB88-vdW": -2.15, "RPBE": 0.31}}, "rise_of_the_top_from_the_clean_face_eV": {"rev-vdW-DF2": 2.04, "r²SCAN+rVV10": 2.04, "optB88-vdW": 1.57, "RPBE": 2.98, "range": "1.41 eV, 65% of their mean size (0.47 eV without RPBE)", "signs": "agree"}, "rates": {"about": "By transition-state theory, at kT/h over the highest in free energy of the top and the two sides, with no tunnelling, diffusion or count of equivalent paths. Where two fragments meet, a constant is per site, and is to be multiplied by both coverages. The adsorbate's atoms vibrate harmonically on a rigid slab, with imaginary modes and those under 50 cm⁻¹ raised to that, which understates the entropy of what is loosely bound. They leave out the layer's own vibrations and the entropy of its arrangements. The products apart have no energy here, so no rise to them is counted.", "°C": [200, 300, 400], "forward": {"rev-vdW-DF2_zero_point_change_to_the_top_eV": -0.11, "rev-vdW-DF2_prefactor_over_the_top_at_300_°C_per_s": "5.1e+13", "log10_rate_constant_per_s": {"rev-vdW-DF2": [6.2, 7.6, 8.6], "r²SCAN+rVV10": [6.9, 8.2, 9.1], "optB88-vdW": [6.4, 7.8, 8.8], "RPBE": [8.5, 9.5, 10.2], "range": [2.3, 1.9, 1.6], "range_without_RPBE": [0.7, 0.6, 0.5]}}, "from_the_gas": {"about": "Of an ideal gas that is trapped at every collision, and then either leaves or takes this step, on 15 sites a nm². It assumes a free way to where the path begins, which may be a ready hole in the layer, so the real chance may be orders of magnitude lower.", "collisions_per_site_and_s_at_10_Pa": [5100.0, 4600.0, 4300.0], "log10_chance_per_collision_if_the_way_in_is_free": {"rev-vdW-DF2": [-3.3, -3.9, -4.3], "r²SCAN+rVV10": [0.0, -0.1, -0.4], "optB88-vdW": [-0.7, -1.7, -2.4], "RPBE": [-41.8, -35.7, -31.3], "range": [41.8, 35.6, 30.9], "range_without_RPBE": [3.3, 3.8, 3.9]}}}, "in_rev-vdW-DF2": {"apart": {"Ru(C2H5)Cp(CO)2*": "Ru to 3 Ru; C to 3 Ru (×2); O to 1 Ru (×2)"}, "along_the_path": {"before": {"eV_against_the_top_on_the_structures_mesh": -0.78, "parting_Ru1–C2_Å": 2.23, "bonded": "Ru to 3 Ru; C to 3 Ru (×2); O to 1 Ru (×2)"}, "top": {"eV_against_the_top_on_the_structures_mesh": 0.0, "parting_Ru1–C2_Å": 3.13, "bonded": "Ru to 3 Ru; C to 3 Ru (×2); O to 1 Ru (×2)"}, "after": {"eV_against_the_top_on_the_structures_mesh": -0.36, "parting_Ru1–C2_Å": 5.02, "bonded": "Ru to 3 Ru; C to 3 Ru (×2); O to 1 Ru (×2)"}}, "at_the_top": {"bonds_to_the_slab_Å": {"Ru1–Ru(s)": [2.75, 2.8, 2.82], "C19–Ru(s)": [2.18, 2.22, 2.22], "O20–Ru(s)": [2.15], "C21–Ru(s)": [2.14, 2.19, 2.21], "O22–Ru(s)": [2.13]}, "own_bonds_Å": {"C2–C5": 1.48, "Ru1–C9": 2.27, "Ru1–C11": 2.33, "C9–C11": 1.42, "Ru1–C13": 2.29, "C11–C13": 1.43, "Ru1–C15": 2.28, "C13–C15": 1.43, "Ru1–C17": 2.25, "C9–C17": 1.43, "C15–C17": 1.43, "Ru1–C19": 1.99, "C19–O20": 1.27, "Ru1–C21": 1.97, "C21–O22": 1.27}, "bader_charge_e": -1.07, "bader_charges_e": {"Ru1": 0.6, "C2": -0.09, "C5": 0.03, "C9": -0.1, "C11": -0.08, "C13": -0.1, "C15": -0.11, "C17": -0.1, "C19": 0.3, "O20": -1.08, "C21": 0.28, "O22": -1.07}, "work_function_eV": {"the_layer_alone": 3.6, "with_it": 3.66}, "moment_of_the_cell_μB": 0.53, "wavenumbers_cm-1": "189i 69 87 98 109 123 126 147 150 170 180 193 214 248 285 308 313 333 346 351 389 407 423 459 501 568 578 579 687 776 787 797 802 815 819 870 879 938 1002 1010 1048 1056 1068 1114 1155 1250 1311 1337 1344 1348 1358 1408 1412 1415 1423 1434 2861 2940 2988 3059 3135 3142 3162 3165 3195 3208", "to_the_nearest_spectators_Å": ["H18–H(l) 1.95", "H4–H(l) 1.96", "H16–H(l) 2.04"], "structure_Å": "Ru1 0.00 0.00 2.37; C2 -2.58 1.12 3.75; H3 -3.02 0.13 3.80; H4 -2.53 1.56 2.76; C5 -2.51 1.98 4.96; H6 -1.66 2.68 4.92; H7 -3.42 2.60 5.05; H8 -2.44 1.40 5.89; C9 -0.04 -1.59 3.99; H10 -0.73 -2.43 3.91; C11 -0.32 -0.36 4.66; H12 -1.19 -0.16 5.26; C13 0.80 0.50 4.46; H14 0.89 1.52 4.83; C15 1.80 -0.23 3.75; H16 2.79 0.13 3.49; C17 1.27 -1.52 3.44; H18 1.76 -2.29 2.87; C19 -0.04 1.82 1.57; O20 0.05 2.98 2.07; C21 -1.58 -0.80 1.51; O22 -2.56 -1.42 2.04; Ru(s) -1.47 0.93 0.18; Ru(s) -0.07 -1.44 0.03; Ru(s) 1.27 0.90 0.03; Ru(s) -0.09 3.34 -0.04; Ru(s) -2.86 -1.46 -0.07; H(l) 2.06 -4.18 3.22; H(l) -2.64 3.46 2.26; H(l) 2.33 1.99 2.79"}}, "notes": ["Ru(C2H5)Cp(CO)2* is bound differently on the clean face (Ru to 3 Ru; C to 3 Ru (×2); O to 1 Ru (×2)), so the two faces' values are of unlike states.", "In RPBE the reactant lies above the free molecule at this structure, so barriers and rates from that state mean little there."], "doubts": ["The barrier to getting through the layer from the gas has no estimate here, and may be what limits this step."], "run_times": ["a search for a fragment's layers with the learned potential PET-MAD (226 atoms): 10,704 s on 16 vCPUs (Intel Xeon).", "anneals by molecular dynamics, and relaxations with a learned potential, and not DFT (156 atoms): 127 s on one shared H100.", "relaxations with a learned potential, and not DFT (156 atoms): 4 s on one shared H100.", "rev-vdW-DF2 relaxation of a slab in our DFT code, 5 runs (156 atoms): 301 to 2,273 s each on 16 vCPUs (AMD EPYC, Intel Xeon).", "rev-vdW-DF2 single point on a slab in our DFT code, with a search for lower electronic states, 3 runs (156 to 178 atoms): 60 to 1,400 s each on 16 vCPUs (AMD EPYC, Intel Xeon).", "a search for a fragment's poses with the learned potential PET-MAD (122 atoms): 853 s on 16 vCPUs (AMD EPYC).", "a search for a step's saddles with the learned potential PET-MAD, 2 runs (122 to 178 atoms): 1,216 to 3,690 s each on 16 vCPUs (AMD EPYC, Intel Xeon).", "a search for a fragment's poses among spectators with the learned potential PET-MAD (178 atoms): 3,272 s on 16 vCPUs (Intel Xeon).", "rev-vdW-DF2 search for a saddle and its ends in our DFT code, with the learned potential PET-MAD choosing the steps, 2 runs (178 atoms): 3,561 to 4,358 s each on 16 vCPUs (Intel Xeon).", "r²SCAN+rVV10 single point on a slab in our DFT code, with a search for lower electronic states (156 atoms): 933 s on 16 vCPUs (Intel Xeon).", "optB88-vdW single point on a slab in our DFT code, with a search for lower electronic states (156 atoms): 422 s on 16 vCPUs (Intel Xeon).", "RPBE single point on a slab in our DFT code, with a search for lower electronic states (156 atoms): 134 s on 16 vCPUs (Intel Xeon).", "r²SCAN+rVV10 single point on a slab in our DFT code, with a search for lower electronic states, 2 runs (178 atoms): 1,307 to 1,804 s each on 32 vCPUs (Intel Xeon).", "optB88-vdW single point on a slab in our DFT code, with a search for lower electronic states, 2 runs (178 atoms): 530 to 1,025 s each on 32 vCPUs (Intel Xeon).", "RPBE single point on a slab in our DFT code, with a search for lower electronic states, 2 runs (178 atoms): 408 to 499 s each on 32 vCPUs (Intel Xeon).", "rev-vdW-DF2 force constants of an adsorbate by finite differences in our DFT code, 8 runs (178 atoms): 1,834 to 3,255 s each on 16 vCPUs (AMD EPYC, Intel Xeon).", "rev-vdW-DF2 single point on a slab in our DFT code, with a search for lower electronic states (178 atoms): 1,015 s on 32 vCPUs (Intel Xeon)."]}